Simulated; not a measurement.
{"formula": "HfZrTiNi3PdAs4", "space_group": "Pm", "property": "Bader charges", "method": {"name": "r²SCAN, with Bader's analysis of the density", "program": "our DFT code", "known_error": "In our tests on over 100 crystals, our DFT code's and VASP's mean charges of an element differed by 0.01 e in the median, and by about 0.3 e at most, in perchlorates, where our DFT code's match a calculation with all the electrons."}, "notes": ["Sites are numbered by element in the order of the structure's list, and are given only where an element's atoms differ by 0.05 e or more.", "A Bader charge is not an oxidation state: in a salt it's usually smaller, and in an alloy it also counts how the atoms share the space.", "Our own script averages the atoms' charges, and gives any maximum of the density on a bond between two like atoms of a non-metal or metalloid to those atoms.", "Electrons between the atoms, as in an electride, count as an atom's unless the density has a maximum there.", "The values leave out spin–orbit coupling."], "values": {"mean_charges_e": {"Hf": 1.63, "Zr": 1.67, "Ti": 1.43, "Ni": -0.17, "Pd": -0.48, "As": -0.93}, "charges_of_unlike_sites_e": {"As1": -0.72, "As2": -0.84, "As3": -1.22, "As4": -0.93}, "mean_basin_volumes_Å3": {"Hf": 13.4, "Zr": 13.6, "Ti": 10.2, "Ni": 13.1, "Pd": 17.7, "As": 20.4}}, "structure": {"cell": {"a": 6.324, "b": 3.774, "c": 7.366, "beta": 91}, "sites": [["Hf", "1a", 0, 0, 0], ["Zr", "1b", 0.0696, 0.5, 0.3726], ["Ti", "1a", 0.5008, 0, 0.8731], ["Ni", "1a", 0.3855, 0, 0.2482], ["Ni", "1b", 0.177, 0.5, 0.7491], ["Ni", "1b", 0.675, 0.5, 0.1285], ["Pd", "1a", 0.9034, 0, 0.6247], ["As", "1a", 0.315, 0, 0.5697], ["As", "1a", 0.7569, 0, 0.3048], ["As", "1b", 0.3026, 0.5, 0.0589], ["As", "1b", 0.7661, 0.5, 0.814]], "relaxed_in": "r²SCAN", "starting_structure": "a calculated one from the Open Quantum Materials Database"}, "ground_state": {"method": "r²SCAN", "program": "our DFT code", "energy_above_hull_meV_per_atom": 31, "magnetic_order": "none"}, "run_times": {"this_property": ["Our DFT code, r²SCAN single point with Bader charges (11 atoms, 480 k-points): 43 s on 16 vCPUs (Intel Xeon)."]}}